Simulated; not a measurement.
{"subject": "GaN with Ge on 1.39% of the N sites (6.1×10²⁰ cm⁻³)", "series": ["Dopants on 1.39% of the N sites of GaN (6.1×10²⁰ cm⁻³)", "Ge on N in GaN"], "host": {"name": "GaN", "space_group": "P6_3mc", "conventional_vectors_ang": {"a": [1.592, 2.757, 0.0], "b": [1.592, -2.757, 0.0], "c": [0.0, 0.0, -5.184]}, "about": "Its lattice was relaxed beforehand in our DFT code, with r²SCAN.", "conduction_edge_at": "Γ", "valence_edge_at": "Γ"}, "cell": {"about": "One neutral dopant in a periodic cell with the undoped lattice, so the dopants form an ordered array, all of them substitutional, with no pairs, clusters or compensating defects. It doesn't show whether so much can be dissolved, or how much of it would be active in a real sample. In particular, one neutral dopant can't form a negative DX centre by taking another's electron.", "formula": "Ga72N71Ge", "nearest_dopants_apart_ang": 11.0, "vectors_ang": [[0.0, 11.029, 0.0], [-9.552, 5.515, 0.0], [0.0, 0.0, 15.553]]}, "structure": {"method": "r²SCAN in VASP 6.6.1 (our patched build), on a k-mesh of 3×3×3, through Γ, with our own optimiser. PBEsol first relaxed 6 starts with no symmetry in a cell of 72 atoms: the dopant on its site, with its neighbours moved out or in, with a bond broken in either of two ways, and shaken. r²SCAN then relaxed the lowest few there, each with the symmetry that it nearly had, and the best once more with no symmetry and a bond stretched. The lowest, and up to three others that might be lower at this concentration, were then relaxed in this cell. A form with less symmetry is taken only if it's lower by about 0.03 eV. In r²SCAN, a dopant whose valence differs from the replaced atom's began with a moment, and unless one is given lost it, or was lower without it. A hybrid's own relaxation, which wasn't run, might trap a carrier that this leaves free.", "site": "N site, beside 4 Ga", "point_group": "3m", "keeps_the_site's_symmetry": true, "dopant's_move_ang": 0.05, "bonds_ang": ["Ga 2.231", "Ga 2.258", "Ga 2.258", "Ga 2.258"], "moment_bohr_magnetons": 1.0, "the_replaced_atom's_bonds_ang": ["Ga 1.946", "Ga 1.946", "Ga 1.946", "Ga 1.954"], "atoms_near_the_dopant_ang": ["Ge 0.000 0.000 0.000", "Ga 0.000 0.000 -2.231", "Ga 0.000 2.105 0.817", "Ga -1.823 -1.052 0.817", "Ga 1.823 -1.052 0.817", "Ga 0.000 0.000 3.243", "N -1.622 2.836 0.047", "N 3.267 -0.014 0.047", "N 1.622 2.836 0.047", "N -1.645 -2.822 0.047", "N -3.267 -0.014 0.047", "N 1.645 -2.822 0.047", "N 0.000 1.903 -2.663", "N -1.648 -0.951 -2.663", "N 1.648 -0.951 -2.663", "N 0.000 1.901 2.741", "N -1.646 -0.950 2.741", "N 1.646 -0.950 2.741", "Ga -1.574 2.759 -1.917", "Ga 3.177 -0.016 -1.917", "Ga 1.575 2.759 -1.917", "Ga -1.602 -2.743 -1.917", "Ga -3.177 -0.016 -1.917", "Ga 1.602 -2.743 -1.917", "Ga 3.161 1.825 0.691", "Ga 0.000 -3.650 0.691", "Ga -3.161 1.825 0.691"]}, "lattice_strain": {"method": "r²SCAN in VASP 6.6.1 (our patched build): the doped cell's stress, less the undoped cell's and corrected for the plane waves' cutoff and the forces left on its atoms, over the host's stiffness. This is the strain that would free the cell, to first order, averaged over the dopant's orientations. It includes the free carriers' own effect. The bands below are at the undoped lattice, and the gap's further change is the undoped host's under this strain, in r²SCAN.", "known_error": "Against measured lattices, for 17 dopants in Si, Ge, diamond, GaAs, GaSb and two oxides, the median error in the strain over the dopants' density was 0.25 Å³, or 9%, with every sign right, which passed our check. In those oxides, Nb's in SrTiO₃ was 1% too large, and Sn's in In₂O₃ 37% too small. It has no layered host.", "mean_linear_strain_percent": 0.365, "by_axis_percent": {"across c": 0.302, "along c": 0.491}, "linear_strain_over_the_dopants'_density_ang3": 5.98, "gap's_further_change_eV": -0.082}, "bands": {"method": "Each method is a self-consistent run in VASP 6.6.1 (our patched build) on the structure above, with a Gaussian smearing of 0.08 eV and no spin–orbit coupling. Our own script unfolds its orbitals by projecting them on the host's Bloch states. A doped cell's band edge is where most of the weight of the host's edge state has gone, so the dopant's own states may lie in the gap beyond it. Where the dopant splits degenerate states, an edge or valley is the mean of those that fold onto one k-point of the cell. Changes are from the same cell with no dopant, and an edge's own shift is against the mean potential at the cores of the host's atoms beyond the dopant's neighbours. A share on an atom is that of the weight within all the atoms' spheres. Carriers count as free where over half of their orbital (or 35%, if that gives a whole number of them) lies on the host's few states nearest the edge, or nearly all on its nearest dozen, and the edge itself holds some. Two filled orbitals that share one such state evenly count as one. The plane waves reach 430 eV, with the PAW files Ga_d_GW, Ge_d_GW and N_GW. Levels are from the doped cell's valence edge, and their ranges are over the k-points that were run. The dopant's own are the states with over a quarter of their weight on it, within the energies that were looked at.", "known_error": "Which of a dopant's carriers are bound, and its own levels, weren't checked against measurements, and one dopant in a cell can't be a mixture of charge states. Mo on 6.25% of In₂O₃'s In sites has no free electrons here in HSE06, though measured Mo-doped films have 2 to 5×10²⁰ cm⁻³. In our tests on F in ZnO and Al in Si, a cutoff of 620 eV with finer grids moved the meta-GGAs' change of gap, Fermi level and mass by at most 1%. For Al in 54 atoms of Si, a finer k-mesh moved HSE06's by 3%, 1% and under 1%. The array's shape matters. For 147 dopants in two shapes of cell, scaled to one concentration, r²SCAN's change of gap differed by a median of 0.012 eV (28% of it), and for one in ten by over 0.04 eV, or more than its own size. ", "r²SCAN, a meta-GGA": {"k_mesh": "3×3×3, through Γ", "spin": "It was started with a moment, and the array's moments are all parallel. An edge's level is the two spins' mean.", "outcome": "It gives no free carriers to the host's bands. The Fermi level lies in a partly filled band of the dopant's own making.", "moment_bohr_magnetons": {"cell": 1.0, "in_the_dopant's_sphere": 0.25, "in_its_neighbours'": 0.15}, "undoped_gap_eV": 2.326, "gap_change_eV": 0.115, "conduction_edge": {"shift_eV": 0.054, "weight_kept_percent": 96, "on_the_dopant_percent": 0.6, "minority_spin_over_majority_eV": 0.008}, "valence_edge": {"shift_eV": -0.061, "weight_kept_percent": 76, "on_the_dopant_percent": 0.7, "split_in_the_majority_spin_between": [{"shift_eV": -0.067, "weight_percent": 76}, {"shift_eV": 0.74, "weight_percent": 15}], "minority_spin_over_majority_eV": 0.011}, "valence_band_at_the_level_that_one_hole_for_each_dopant_would_reach": {"slope_over_the_undoped_band's": 0.97, "at_each_pair_of_k_points": [0.97, 0.97], "with_only_the_seven_nearest_put_down_to_the_array": 0.95, "with_the_array's_own_slowing": 0.7, "weight_kept_percent": 68, "on_the_dopant_percent": 0.2, "on_the_replaced_atom_when_undoped_percent": 1.1}, "impurity_bands_in_the_gap": [{"spin": "majority", "mean_eV": 0.74, "range_eV": [0.64, 0.8], "filled_percent": 100, "on_the_dopant_percent": 28, "on_its_neighbours_percent": 23, "can_hold_electrons": 3}, {"spin": "minority", "mean_eV": 1.04, "range_eV": [0.8, 1.21], "filled_percent": 67, "on_the_dopant_percent": 29, "on_its_neighbours_percent": 25, "can_hold_electrons": 3}], "dopant's_own_levels": [{"shell": "p", "lies": "in the gap", "spin": "majority", "mean_eV": 0.74, "range_eV": [0.64, 0.8], "filled_percent": 100, "on_the_dopant_percent": 28}, {"shell": "p", "lies": "in the gap", "spin": "minority", "mean_eV": 1.04, "range_eV": [0.81, 1.21], "filled_percent": 67, "on_the_dopant_percent": 29}], "energies_looked_at_eV": [-1.2, 5.9]}, "TASK, a meta-GGA made for band gaps": {"k_mesh": "3×3×3, through Γ", "spin": "It was started with a moment, and the array's moments are all parallel. An edge's level is the two spins' mean.", "outcome": "It gives no free carriers to the host's bands. The Fermi level lies in a partly filled band of the dopant's own making.", "moment_bohr_magnetons": {"cell": 1.0, "in_the_dopant's_sphere": 0.26, "in_its_neighbours'": 0.15}, "undoped_gap_eV": 2.982, "gap_change_eV": 0.114, "conduction_edge": {"shift_eV": 0.051, "weight_kept_percent": 96, "on_the_dopant_percent": 0.5, "minority_spin_over_majority_eV": 0.008}, "valence_edge": {"shift_eV": -0.063, "weight_kept_percent": 77, "on_the_dopant_percent": 0.7, "split_in_the_majority_spin_between": [{"shift_eV": -0.069, "weight_percent": 77}, {"shift_eV": 0.805, "weight_percent": 14}], "minority_spin_over_majority_eV": 0.012}, "valence_band_at_the_level_that_one_hole_for_each_dopant_would_reach": {"slope_over_the_undoped_band's": 0.97, "at_each_pair_of_k_points": [0.97, 0.97], "with_only_the_seven_nearest_put_down_to_the_array": 0.95, "with_the_array's_own_slowing": 0.7, "weight_kept_percent": 69, "on_the_dopant_percent": 0.2, "on_the_replaced_atom_when_undoped_percent": 1.1}, "impurity_bands_in_the_gap": [{"spin": "majority", "mean_eV": 0.79, "range_eV": [0.71, 0.87], "filled_percent": 100, "on_the_dopant_percent": 29, "on_its_neighbours_percent": 22, "can_hold_electrons": 3}, {"spin": "minority", "mean_eV": 0.93, "range_eV": [0.89, 0.95], "filled_percent": 100, "on_the_dopant_percent": 30, "on_its_neighbours_percent": 24, "can_hold_electrons": 1}, {"spin": "minority", "mean_eV": 1.23, "range_eV": [1.16, 1.3], "filled_percent": 50, "on_the_dopant_percent": 31, "on_its_neighbours_percent": 25, "can_hold_electrons": 2}], "dopant's_own_levels": [{"shell": "p", "lies": "in the gap", "spin": "majority", "mean_eV": 0.79, "range_eV": [0.71, 0.87], "filled_percent": 100, "on_the_dopant_percent": 29}, {"shell": "p", "lies": "in the gap", "spin": "minority", "mean_eV": 1.13, "range_eV": [0.9, 1.3], "filled_percent": 67, "on_the_dopant_percent": 30}], "energies_looked_at_eV": [-1.2, 6.6]}, "LAK, a meta-GGA made for gaps and bonding": {"k_mesh": "3×3×3, through Γ", "spin": "It was started with a moment, and the array's moments are all parallel. An edge's level is the two spins' mean.", "outcome": "It gives no free carriers to the host's bands. The Fermi level lies in a partly filled band of the dopant's own making.", "moment_bohr_magnetons": {"cell": 1.0, "in_the_dopant's_sphere": 0.28, "in_its_neighbours'": 0.15}, "undoped_gap_eV": 2.699, "gap_change_eV": 0.113, "conduction_edge": {"shift_eV": 0.054, "weight_kept_percent": 96, "on_the_dopant_percent": 0.5, "minority_spin_over_majority_eV": 0.008}, "valence_edge": {"shift_eV": -0.059, "weight_kept_percent": 76, "on_the_dopant_percent": 0.7, "split_in_the_majority_spin_between": [{"shift_eV": -0.065, "weight_percent": 76}, {"shift_eV": 0.747, "weight_percent": 15}], "minority_spin_over_majority_eV": 0.013}, "valence_band_at_the_level_that_one_hole_for_each_dopant_would_reach": {"slope_over_the_undoped_band's": 0.97, "at_each_pair_of_k_points": [0.97, 0.97], "with_only_the_seven_nearest_put_down_to_the_array": 0.95, "with_the_array's_own_slowing": 0.7, "weight_kept_percent": 68, "on_the_dopant_percent": 0.2, "on_the_replaced_atom_when_undoped_percent": 1.1}, "impurity_bands_in_the_gap": [{"spin": "majority", "mean_eV": 0.75, "range_eV": [0.65, 0.81], "filled_percent": 100, "on_the_dopant_percent": 29, "on_its_neighbours_percent": 23, "can_hold_electrons": 3}, {"spin": "minority", "mean_eV": 0.88, "range_eV": [0.84, 0.9], "filled_percent": 100, "on_the_dopant_percent": 29, "on_its_neighbours_percent": 24, "can_hold_electrons": 1}, {"spin": "minority", "mean_eV": 1.24, "range_eV": [1.17, 1.31], "filled_percent": 50, "on_the_dopant_percent": 31, "on_its_neighbours_percent": 26, "can_hold_electrons": 2}], "dopant's_own_levels": [{"shell": "p", "lies": "in the gap", "spin": "majority", "mean_eV": 0.75, "range_eV": [0.65, 0.81], "filled_percent": 100, "on_the_dopant_percent": 29}, {"shell": "p", "lies": "in the gap", "spin": "minority", "mean_eV": 0.88, "range_eV": [0.85, 0.9], "filled_percent": 100, "on_the_dopant_percent": 29}, {"shell": "p", "lies": "in the gap", "spin": "minority", "mean_eV": 1.24, "range_eV": [1.17, 1.31], "filled_percent": 50, "on_the_dopant_percent": 31}], "energies_looked_at_eV": [-1.2, 6.3]}, "no_result": {"HSE06": "It wasn't run in this cell."}, "agreement": "The methods agree on the number of free carriers. At the undoped lattice the gap widens in r²SCAN, TASK and LAK."}, "run_times": ["PBEsol relaxation of a doped cell in VASP, 6 runs (72 atoms): 142 to 373 s each on 8 vCPUs (AMD EPYC, Intel Xeon).", "r²SCAN relaxation of a doped cell in VASP, 5 runs (72 to 144 atoms): 1,784 to 16,174 s each on 32 vCPUs (AMD EPYC).", "r²SCAN bands of the doped cell in VASP (144 atoms): 3,465 s on 32 vCPUs (AMD EPYC).", "r²SCAN bands of the undoped cell in VASP (144 atoms): 1,414 s on 32 vCPUs (AMD EPYC).", "TASK bands of the doped cell in VASP (144 atoms): 6,554 s on 32 vCPUs (AMD EPYC).", "TASK bands of the undoped cell in VASP (144 atoms): 2,579 s on 32 vCPUs (AMD EPYC).", "LAK bands of the doped cell in VASP (144 atoms): 4,455 s on 32 vCPUs (AMD EPYC).", "LAK bands of the undoped cell in VASP (144 atoms): 2,395 s on 32 vCPUs (AMD EPYC).", "r²SCAN stress of the doped cell in VASP (144 atoms): 11,086 s on 32 vCPUs (AMD EPYC).", "r²SCAN stress of the undoped cell in VASP (144 atoms): 1,853 s on 32 vCPUs (AMD EPYC)."]}